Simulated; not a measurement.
{"formula": "MoSeS", "space_group": "R3m", "property": "point defect", "of": {"defect": "Nb on Mo's site"}, "method": {"name": "r²SCAN+rVV10 supercell at one k-point, searched from several starting structures in PBEsol, corrected for its size, and set against HSE06's band edges", "program": "VASP 6.6.1, with our DFT code for the band edges and the permittivity, and pydefect 0.10.1 for the correction", "known_error": "Twenty-four acceptors' levels were 0.26 eV from measured ones on average, and mostly too deep; formation energies were 0.5 eV off for Schottky and Frenkel pairs, nearly all in halides, and a like calculation of neutral oxygen vacancies was 0.8 eV off."}, "notes": ["Charges from +1 to −1 were calculated, in a supercell of 48 atoms whose images lie 9.8 Å apart. There, at one mean-value k-point, away from Γ, VASP relaxed eight defect structures with PBEsol, and then, with r²SCAN+rVV10, the best at each charge that the defect held. A relaxation stops, often at its first step in the second functional, once it is predicted to gain under 4 meV more in the first or 8 meV in the second, and that gain is counted. One that runs out of steps may have up to 50 meV left. The size correction (after Kumagai and Oba) uses a static permittivity of 6.6 to 16.0 by axis.", "Where Nb has a partly filled d or f shell, its levels are less sure, since r²SCAN misplaces such a shell.", "Only the nearest neighbours are listed, so longer bonds may be left out."], "caution": "Some of these results are doubtful; see the notes after them.", "values": {"host_band_gap_eV": 1.38, "stable_charges": [0, -1], "transition_levels": [{"charges": "0/-1", "above_valence_band_eV": 0.08, "below_conduction_band_eV": 1.3, "kind": "shallow acceptor"}], "formation_energy_with_fermi_level_at_valence_band_top_eV": {"0": 0.21, "-1": 0.29}, "formation_energy_with_fermi_level_in_mid_gap_eV": -0.39, "growth_for_these_energies": {"favours_the_defect": "most", "chemical_potentials_from_elements_at_0_K_eV": {"Nb": -2.68, "Mo": -1.92}, "in_equilibrium_with": ["the phases into which the crystal would decompose, in its place", "solid Mo₃Se₄S₂ from our own calculations", "solid Nb₃S₅ from the Materials Project", "solid NbSe₃ from the Materials Project"]}}, "structure": {"cell": {"a": 3.241, "c": 19.07}, "sites": [["Mo", "3a", 0, 0, 0], ["Se", "3a", 0, 0, 0.2447], ["S", "3a", 0, 0, 0.4131]], "relaxed_in": "r²SCAN+rVV10", "starting_structure": "a calculated one from the Open Quantum Materials Database"}, "ground_state": {"method": "r²SCAN+rVV10", "program": "our DFT code", "energy_above_hull_meV_per_atom": 7, "magnetic_order": "none"}, "notes_on_the_results": {"notes": ["Aligned by the mean electrostatic potential, HSE06's valence-band top lies 0.24 eV below r²SCAN+rVV10's, and its conduction-band bottom 0.19 eV above r²SCAN+rVV10's, whose gap is 0.94 eV with the supercell's settings. Unless it is said below, a deep level stays put while those edges move, so its depth changes by that edge's shift.", "The level (0/−1) is shallow: no deeper state of its hole was found by a search that began in PBEsol, and a hydrogen-like model with a calculated band mass of 0.82 free-electron masses binds it by roughly 0.079 eV.", "At a charge of −1, it has 3 S at 2.47 Å and 3 Se at 2.57 Å, where Mo had 3 S at 2.41 Å and 3 Se at 2.52 Å.", "These energies put the crystal 7 meV per atom above its competing phases of other formulas, which is within the functional's error, so it is taken as level with them, which narrows the chemical potentials' range or fixes them.", "With the Fermi level at the valence-band top, the formation energy is 1.01 eV at a charge of +1. By these runs that charge is never stable, and in a larger cell the defect may not keep it.", "With the Fermi level less than 1.08 eV below the conduction-band bottom its energy is below zero, so it would form until it had pushed the Fermi level back.", "The remaining notes are on the crystal's structure and ground state.", "At its size, the gap in r²SCAN+rVV10 is typically 20 to 40% too narrow, by our tests, and can be under half the real one."]}, "run_times": {"this_property": ["Our DFT code, r²SCAN single point, 2 runs (3 atoms): 3 s (196 k-points) and 4 s (722 k-points) on 4 vCPUs (AMD EPYC).", "Our DFT code, r²SCAN single point with band energies, 3 runs (3 atoms): from 4 s (196 k-points, bands at 37 k-points) to 6 s (432 k-points, bands at 4 k-points) on 4 vCPUs (AMD EPYC), summing to 16 s.", "Our DFT code, HSE06 single point with band energies (3 atoms, 432 k-points, bands at 3 k-points): 39 s on 16 vCPUs (AMD EPYC).", "Our DFT code, r²SCAN DFPT Γ-point phonons, permittivity and Born charges with their ground state (3 atoms, 338 k-points, further k-points of its own for the field's response): 28 s on 4 vCPUs (AMD EPYC).", "pydefect, finite-size charge corrections, 8 runs: 2 to 3 s each on 4 vCPUs (AMD EPYC), summing to 18 s.", "Its runs, timed or not, include those on the perfect crystal, and any on an element, but not those behind its hull of competing phases."]}}